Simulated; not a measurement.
{"formula": "Y4Mg3Cu", "space_group": "P4/mmm", "property": "Bader charges", "method": {"name": "r²SCAN, with Bader's analysis of the density", "program": "our DFT code", "known_error": "In our tests on over 100 crystals, our DFT code's and VASP's mean charges of an element differed by 0.01 e in the median, and by about 0.3 e at most, in perchlorates, where our DFT code's match a calculation with all the electrons."}, "notes": ["Sites are numbered by element in the order of the structure's list, and are given only where an element's atoms differ by 0.05 e or more.", "A Bader charge is not an oxidation state: in a salt it's usually smaller, and in an alloy it also counts how the atoms share the space.", "Our own script averages the atoms' charges, and gives any maximum of the density on a bond between two like atoms of a non-metal or metalloid to those atoms.", "Electrons between the atoms, as in an electride, count as an atom's unless the density has a maximum there."], "caution": "The crystal's structure or ground state is in some doubt; see the notes after the results.", "structure": {"cell": {"a": 3.639, "c": 15.637}, "sites": [["Y", "2g", 0, 0, 0.1308], ["Y", "2g", 0, 0, 0.3952], ["Mg", "1c", 0.5, 0.5, 0], ["Mg", "2h", 0.5, 0.5, 0.2599], ["Cu", "1d", 0.5, 0.5, 0.5]], "relaxed_in": "r²SCAN", "starting_structure": "a calculated one from the Alexandria database"}, "values": {"mean_charges_e": {"Y": 1.11, "Mg": -0.84, "Cu": -1.91}, "charges_of_unlike_sites_e": {"Y1": 0.93, "Y2": 1.29}, "mean_basin_volumes_Å3": {"Y": 22.0, "Mg": 29.7, "Cu": 29.9}}, "ground_state": {"method": "r²SCAN", "program": "our DFT code", "energy_above_hull_meV_per_atom": 23, "magnetic_order": "antiferromagnetic", "kind_of_order_is_decided_in_this_method": false}, "notes_on_the_results": {"notes": ["The remaining notes are on the crystal's structure and ground state.", "The magnetic order is undecided, since the lowest states are too close to rank with confidence. Only some starts reach its moments, and DFT often gives such a metal moments that the real one lacks, so this one's may not be real."]}, "run_times": {"this_property": ["Our DFT code, r²SCAN single point with Bader charges (8 atoms, 484 k-points, spin-polarised): 3.1 min on 4 vCPUs (AMD EPYC)."]}}